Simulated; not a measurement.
{"formula": "Ba3MgNb2O9", "space_group": "P-3m1", "property": "band gap under pressure", "method": {"name": "r²SCAN, from cells of slightly less and more volume with the shape and atoms relaxed, at 0 K", "program": "dft", "known_error": "In our tests of r²SCAN on nine mostly stiff crystals without moments, the gap's dE/d ln V was on average 1.0 eV from the measured one and its dE/dP 7 meV per GPa, though a soft crystal's error per GPa can be many times that."}, "notes": ["The remaining notes are on the crystal's structure and ground state.", "In a wide-gap oxide of Ti, V, Nb, Ta, Mo or W, the gap in r²SCAN is typically 0 to 15% below the measured edge of absorption, by our tests."], "values": {"gap_slope_with_pressure_meV_per_GPa": 8.7, "gap_slope_with_log_volume_eV": -1.24, "least_direct_gap_slope_with_log_volume_eV": -1.96, "hydrostatic_bulk_modulus_GPa": 142}, "structure": {"cell": {"a": 5.785, "c": 7.1}, "sites": [["Ba", "1a", 0, 0, 0], ["Ba", "2d", "1/3", "2/3", 0.3331], ["Mg", "1b", 0, 0, 0.5], ["Nb", "2d", "1/3", "2/3", 0.8211], ["O", "3e", 0.5, 0, 0], ["O", "6i", 0.1718, 0.8282, 0.6745]], "relaxed_in": "r²SCAN", "starting_structure": "a measured one from the Crystallography Open Database"}, "ground_state": {"method": "r²SCAN", "program": "dft", "energy_above_hull_meV_per_atom": 0, "band_gap_eV": 3.3, "magnetic_order": "none"}, "notes_on_the_results": {"notes": ["With 2% less and more volume (steps of 0.02 in ln V), and the shape and atoms relaxed, the pressure changes by +2.98 and −2.70 GPa, which is a bulk modulus of 142 GPa. Each 1% of volume changes a by 0.34% and c by 0.33%.", "The r²SCAN gap changes by +25 meV when squeezed and by −25 meV when stretched, so dE/d ln V is −1.24 eV and dE/dP is 8.7 meV per GPa.", "The least direct gap changes by +38 meV when squeezed and by −40 meV when stretched, so its dE/d ln V is −1.96 eV and its dE/dP is 13.8 meV per GPa."]}, "run_times": {"this_property": ["r²SCAN relaxation in a fixed cell, 5 runs (15 atoms, 243 k-points): from 10 s (3 steps) to 41 s (6 steps) on 16 vCPUs (AMD EPYC), summing to 98 s.", "r²SCAN single point with band energies, 3 runs (15 atoms, 4×4×4 k-mesh, bands at 37 k-points): 15 to 16 s each on 4 vCPUs (Intel Xeon), summing to 46 s.", "Together these used 29 vCPU-minutes."]}}